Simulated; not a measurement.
{"material": "amorphous SiO₂/largely crystalline HfO₂ with an oxide layer of 75% Ba and 25% Ge", "family": "dipole layers between amorphous silica and largely crystalline hafnia", "design": {"dopant": "Ba", "codopant": "Ge", "share": 25}, "added_cations_1e14_per_cm2": {"Ba": 5.44, "Ge": 1.81}, "method": "Learned potentials made this structure. NEP89 quenched the two films, and PET-MAD relaxed them, and then, with every mass set to 25 u, melted the middle of the stack at 5000 K, held it at 3200 K for 4.5 ps, cooled it to 1400 K in 9 ps and then to 100 K, and relaxed it. r²SCAN at 500 eV (PAW, Γ point, dipole correction) then relaxed it for up to 12 steps, towards 0.12 eV/Å. Atoms tagged 0 stayed where the potentials put them, and those tagged 2 moved as one body. The undoped stacks' and crystalline oxides' values were calculated beforehand in the DFT code, with the same PAW files. A threshold shift is the vacuum step of a blank, which is the same stack with a layer of HfO₂, less this stack's.", "check_against_measurements": "This method missed its check: for six elements, differences between mean shifts were 0.32 V off, where 0.25 was allowed and predicting no change gives 0.44. That supports a large change's direction, and not its size. The other quantities are unchecked. No measured shift was compared for Ba. No measured shift was compared for Ge.", "limits": "There is no silicon channel, gate metal or fixed charge, and the layer was put at the interface by hand. The potentials have no explicit long-range electrostatics. PET-MAD's energies favour large dipoles more than r²SCAN's do, so it probably exaggerates differences between layers. The slab's free faces can set its gap. The melt's height is fixed by an assumed volume for each oxide, which the added thickness mostly repeats.", "note": "This is one small glass. Its step scatters from glass to glass by 0.6 to 1.2 V, depending on the layer, so only the mean of many is a prediction. A state's shares are as the DFT code divides it among the atoms, and another division would give other shares.", "zero_of_the_shifts": "The blank only adds HfO₂ to HfO₂, which should shift nothing, yet its vacuum step lies 0.26 ± 0.05 V from that of the stack with no layer, for an unknown cause. So the zero of these shifts is unsure by about that much, and those from the blank were mostly more negative than the measured ones.", "threshold_shift_of_all_cells_V": {"mean": -1.152, "standard_error": 0.093, "cells": 126, "mean_from_the_stack_with_no_layer": -0.889}, "r2SCAN": {"vacuum_step_hafnia_less_silica_eV": 0.235, "slab_gap_eV": 3.249, "highest_filled_state_shares": {"O": 0.94, "Si": 0.0, "Hf": 0.05, "Ba": 0.01, "Ge": 0.0}, "lowest_empty_state_shares": {"O": 0.65, "Si": 0.25, "Hf": 0.0, "Ba": 0.09, "Ge": 0.0}, "threshold_shift_V": -1.805, "largest_force_left_eV_per_angstrom": 0.089, "dopants": {"Ba": {"effective_coordination_number": 5.13, "oxygen_bond_angstrom": 2.664, "share_of_its_oxygens_on_Si": 0.46, "share_of_its_oxygens_on_Hf": 0.58}, "Ge": {"effective_coordination_number": 3.96, "oxygen_bond_angstrom": 1.745, "share_of_its_oxygens_on_Si": 0.25, "share_of_its_oxygens_on_Hf": 0.62}}, "Si_O_Si_bridges": 43, "oxygens_on_one_Si": 10, "O_O_bonds": 0}, "structure_from_the_learned_potentials": {"cell_angstrom": [10.5, 10.5, 29.0], "elements": "O Si Si O O Si Si O O Si O O O O O O Si Si O O O O O Si O O O O O Si O O Si Si Si O O O O O Si O Si O O Si O Si O O O O O O Si Si Si O Si O Si O O O O O Si Si Si O O O O O O O Hf O O Hf Hf O Hf O Hf O O Hf O O O Hf O O Hf O Hf O O Hf O O O O Hf O O O Hf Hf O O O Hf O Hf O Hf O O O Hf O Hf O Hf O O O Hf O O Hf O O Hf O Hf O O O Hf O O Ba O O O O Ge Ba O Ba Ba O Ba O Ba O O O Ge", "tags": "011101101001001000001100111100000101100011010011010001100011010011011000122121121211212112122221111211222212211222212111211221121211122122112122111111111111111111", "positions_angstrom": [[3.617, 1.126, 7.137], [2.355, 0.205, 9.895], [8.715, 0.841, 11.599], [9.203, 1.395, 10.146], [2.63, 7.328, 5.31], [7.661, 6.597, 14.332], [4.538, 1.135, 13.596], [6.095, 4.151, 5.547], [8.204, 7.792, 13.279], [1.507, 3.139, 5.933], [9.418, 0.23, 5.764], [1.331, 7.796, 9.582], [2.141, 4.634, 5.694], [0.182, 6.115, 5.756], [6.004, 2.86, 9.954], [10.441, 2.784, 5.6], [6.279, 2.517, 5.737], [1.749, 6.162, 6.086], [7.219, 9.412, 6.616], [8.988, 1.961, 7.687], [4.496, 10.066, 13.142], [7.256, 1.516, 11.771], [2.459, 2.173, 5.036], [8.832, 9.543, 6.716], [7.486, 5.307, 13.383], [3.518, 9.716, 9.246], [9.367, 7.357, 10.79], [1.058, 7.176, 14.881], [9.32, 8.074, 6.32], [2.61, 7.685, 8.406], [4.846, 8.746, 6.077], [6.202, 2.205, 7.336], [6.778, 5.261, 6.538], [9.253, 8.301, 12.145], [9.443, 6.507, 6.692], [0.9, 0.466, 9.156], [5.722, 0.167, 10.115], [1.699, 2.822, 7.528], [9.465, 6.393, 8.323], [7.808, 2.2, 5.286], [1.404, 8.349, 13.885], [4.616, 8.466, 11.1], [3.26, 8.761, 5.853], [0.476, 5.365, 10.32], [5.09, 1.649, 5.021], [9.194, 1.832, 6.062], [2.976, 1.73, 9.688], [3.568, 9.195, 12.168], [9.324, 9.931, 8.215], [8.596, 6.516, 15.639], [3.969, 6.852, 8.719], [2.619, 8.9, 7.331], [6.53, 4.688, 8.037], [2.457, 10.214, 11.429], [5.862, 1.55, 10.964], [3.077, 2.262, 8.164], [6.088, 8.315, 6.983], [6.265, 6.781, 6.493], [10.47, 6.753, 9.675], [0.829, 2.763, 14.376], [3.602, 1.123, 5.506], [4.793, 1.914, 12.129], [8.343, 5.433, 6.193], [1.749, 6.509, 7.694], [8.693, 9.754, 11.646], [2.757, 8.042, 12.936], [5.746, 3.326, 8.414], [9.81, 0.865, 8.758], [5.034, 9.216, 9.698], [5.972, 8.356, 8.616], [3.092, 10.142, 5.003], [4.138, 3.494, 8.264], [3.034, 10.417, 16.766], [0.409, 7.972, 21.973], [0.458, 9.723, 23.928], [10.171, 0.111, 18.511], [1.824, 9.721, 22.453], [3.182, 1.625, 14.251], [2.489, 0.987, 19.108], [7.072, 2.714, 22.472], [0.195, 7.83, 19.844], [5.661, 0.969, 21.983], [5.938, 1.023, 19.775], [6.824, 4.545, 18.155], [9.664, 4.465, 23.564], [3.964, 6.864, 16.816], [8.516, 9.719, 23.993], [0.231, 4.463, 19.754], [6.489, 1.177, 17.844], [8.184, 4.464, 22.185], [9.484, 6.074, 20.237], [7.072, 6.215, 22.471], [3.259, 9.719, 23.988], [8.518, 6.218, 23.993], [1.823, 2.72, 22.451], [6.872, 9.71, 20.366], [5.755, 8.137, 19.778], [1.471, 7.97, 18.183], [1.568, 6.282, 20.253], [7.076, 9.716, 22.467], [1.443, 9.554, 20.334], [3.817, 7.824, 19.525], [5.702, 2.714, 23.944], [5.657, 4.464, 21.985], [1.822, 6.221, 22.453], [2.938, 7.972, 22.169], [9.544, 4.796, 18.043], [8.187, 7.966, 22.18], [9.662, 7.967, 23.563], [5.765, 4.226, 19.8], [6.696, 6.255, 20.258], [5.658, 7.96, 21.985], [8.517, 2.714, 23.997], [9.664, 0.968, 23.562], [5.703, 6.213, 23.944], [1.694, 1.146, 15.51], [0.407, 4.47, 21.972], [2.8, 9.6, 18.627], [9.608, 1.657, 12.642], [9.159, 7.886, 18.566], [0.46, 2.72, 23.929], [2.904, 2.95, 18.423], [7.024, 2.667, 20.362], [4.406, 4.468, 23.566], [5.702, 9.717, 23.934], [2.856, 6.351, 18.46], [4.205, 2.523, 16.932], [2.941, 0.969, 22.167], [1.413, 2.3, 17.126], [4.406, 7.968, 23.566], [4.586, 2.493, 19.677], [6.458, 7.464, 17.946], [0.597, 1.11, 19.851], [2.937, 4.473, 22.169], [0.458, 6.218, 23.93], [4.995, 0.646, 16.612], [0.412, 0.974, 21.971], [4.407, 0.967, 23.564], [4.05, 4.856, 19.02], [1.749, 3.009, 20.291], [8.189, 0.967, 22.177], [8.18, 6.117, 18.618], [3.26, 2.72, 23.98], [3.26, 6.222, 23.985], [8.786, 4.334, 11.589], [8.535, 3.187, 14.957], [5.663, 1.358, 14.747], [4.788, 9.995, 18.862], [6.121, 6.79, 14.995], [9.718, 2.097, 14.374], [9.849, 8.846, 16.346], [1.669, 4.721, 18.137], [8.792, 2.202, 17.58], [3.028, 5.298, 10.379], [1.5, 9.778, 14.608], [6.09, 3.986, 15.6], [5.593, 9.301, 16.065], [0.347, 4.947, 15.776], [9.998, 0.781, 15.482], [0.213, 8.481, 12.74], [9.817, 2.685, 19.8], [5.487, 7.637, 16.429]]}, "structure_after_r2SCAN": {"cell_angstrom": [10.5, 10.5, 29.0], "elements": "O Si Si O O Si Si O O Si O O O O O O Si Si O O O O O Si O O O O O Si O O Si Si Si O O O O O Si O Si O O Si O Si O O O O O O Si Si Si O Si O Si O O O O O Si Si Si O O O O O O O Hf O O Hf Hf O Hf O Hf O O Hf O O O Hf O O Hf O Hf O O Hf O O O O Hf O O O Hf Hf O O O Hf O Hf O Hf O O O Hf O Hf O Hf O O O Hf O O Hf O O Hf O Hf O O O Hf O O Ba O O O O Ge Ba O Ba Ba O Ba O Ba O O O Ge", "tags": "011101101001001000001100111100000101100011010011010001100011010011011000122121121211212112122221111211222212211222212111211221121211122122112122111111111111111111", "positions_angstrom": [[3.617, 1.126, 7.137], [2.385, 0.205, 9.878], [8.776, 0.767, 11.571], [9.237, 1.378, 10.127], [2.63, 7.328, 5.31], [8.024, 6.495, 14.313], [4.714, 1.12, 13.5], [6.095, 4.151, 5.547], [8.54, 7.783, 13.374], [1.507, 3.139, 5.933], [9.418, 0.23, 5.764], [1.352, 7.836, 9.568], [2.141, 4.634, 5.694], [0.182, 6.115, 5.756], [6.113, 2.858, 9.919], [10.441, 2.784, 5.6], [6.279, 2.517, 5.737], [1.749, 6.162, 6.086], [7.219, 9.412, 6.616], [8.988, 1.961, 7.687], [4.586, 10.04, 13.098], [7.332, 1.46, 11.746], [2.459, 2.173, 5.036], [8.832, 9.543, 6.716], [7.994, 5.251, 13.306], [3.552, 9.732, 9.214], [9.422, 7.311, 10.763], [1.106, 7.074, 14.547], [9.32, 8.074, 6.32], [2.61, 7.685, 8.406], [4.846, 8.746, 6.077], [6.202, 2.205, 7.336], [6.778, 5.261, 6.538], [9.388, 8.286, 12.09], [9.443, 6.507, 6.692], [0.922, 0.439, 9.138], [5.797, 0.188, 10.016], [1.699, 2.822, 7.528], [9.465, 6.393, 8.323], [7.808, 2.2, 5.286], [1.526, 8.31, 13.673], [4.705, 8.483, 11.041], [3.26, 8.761, 5.853], [0.61, 5.398, 10.285], [5.09, 1.649, 5.021], [9.194, 1.832, 6.062], [2.984, 1.716, 9.673], [3.662, 9.208, 12.11], [9.324, 9.931, 8.215], [8.836, 6.393, 15.712], [3.969, 6.852, 8.719], [2.619, 8.9, 7.331], [6.53, 4.688, 8.037], [2.534, 10.214, 11.407], [5.968, 1.543, 10.897], [3.077, 2.262, 8.164], [6.088, 8.315, 6.983], [6.265, 6.781, 6.493], [10.521, 6.748, 9.641], [1.061, 2.709, 14.189], [3.602, 1.123, 5.506], [4.88, 1.885, 12.027], [8.343, 5.433, 6.193], [1.749, 6.509, 7.694], [8.698, 9.682, 11.584], [2.881, 7.938, 12.734], [5.746, 3.326, 8.414], [9.838, 0.857, 8.744], [5.071, 9.257, 9.652], [5.972, 8.356, 8.616], [3.092, 10.142, 5.003], [4.138, 3.494, 8.264], [3.376, 10.33, 16.51], [0.888, 7.918, 21.707], [0.936, 9.669, 23.662], [10.635, 0.012, 18.283], [2.302, 9.667, 22.187], [3.394, 1.678, 14.158], [2.972, 0.914, 18.861], [7.551, 2.66, 22.206], [0.604, 7.771, 19.603], [6.14, 0.915, 21.717], [6.343, 0.966, 19.534], [7.259, 4.459, 17.91], [10.143, 4.411, 23.298], [4.278, 6.863, 16.552], [8.995, 9.665, 23.728], [0.674, 4.405, 19.522], [6.892, 1.121, 17.589], [8.662, 4.41, 21.919], [9.933, 6.019, 19.952], [7.551, 6.161, 22.205], [3.738, 9.665, 23.722], [8.997, 6.165, 23.727], [2.302, 2.666, 22.185], [7.287, 9.663, 20.092], [6.199, 8.068, 19.529], [1.857, 7.885, 17.942], [2.023, 6.221, 20.005], [7.554, 9.662, 22.201], [1.906, 9.494, 20.075], [4.266, 7.768, 19.268], [6.181, 2.661, 23.678], [6.136, 4.41, 21.719], [2.301, 6.167, 22.187], [3.417, 7.918, 21.903], [9.973, 4.697, 17.824], [8.666, 7.912, 21.914], [10.141, 7.913, 23.297], [6.209, 4.177, 19.562], [7.152, 6.199, 19.973], [6.137, 7.906, 21.719], [8.996, 2.66, 23.731], [10.143, 0.914, 23.296], [6.182, 6.159, 23.678], [1.969, 1.062, 15.405], [0.886, 4.416, 21.706], [3.204, 9.512, 18.378], [9.737, 1.525, 12.58], [9.511, 7.87, 18.385], [0.938, 2.666, 23.663], [3.348, 2.906, 18.22], [7.467, 2.593, 20.068], [4.884, 4.414, 23.3], [6.181, 9.663, 23.668], [3.266, 6.286, 18.243], [4.584, 2.415, 16.715], [3.42, 0.915, 21.901], [1.747, 2.223, 16.998], [4.884, 7.914, 23.3], [5.015, 2.459, 19.463], [6.821, 7.391, 17.678], [1.076, 1.048, 19.586], [3.416, 4.419, 21.904], [0.937, 6.165, 23.664], [5.368, 0.525, 16.446], [0.89, 0.92, 21.706], [4.886, 0.913, 23.298], [4.518, 4.801, 18.705], [2.223, 2.957, 20.036], [8.668, 0.913, 21.911], [8.603, 6.054, 18.298], [3.739, 2.666, 23.714], [3.739, 6.168, 23.719], [9.032, 4.21, 11.439], [8.785, 3.084, 14.899], [5.924, 1.281, 14.547], [5.205, 9.945, 18.531], [6.435, 6.648, 14.804], [9.966, 2.03, 14.271], [10.068, 8.819, 16.189], [2.104, 4.662, 17.885], [9.157, 2.169, 17.482], [3.129, 5.782, 10.856], [1.762, 9.684, 14.444], [6.405, 3.881, 15.487], [6.001, 9.224, 15.766], [0.694, 4.854, 15.626], [10.31, 0.729, 15.372], [0.4, 8.588, 12.495], [10.294, 2.619, 19.622], [5.828, 7.578, 16.193]]}, "run_times": ["melt and quench of 2 cells with the learned potential PET-MAD, 64 runs (162 atoms): 2,371 to 5,927 s each on 4 vCPUs (AMD EPYC, Intel Xeon).", "r²SCAN relaxation, 126 runs (162 atoms): 121 to 983 s each on 16 vCPUs (AMD EPYC, Intel Xeon).", "HSE06 single point, 4 runs (162 atoms): 377 to 1,024 s each on 16 vCPUs (AMD EPYC, Intel Xeon).", "r²SCAN relaxation (162 atoms): 635 s on 16 vCPUs (AMD EPYC)."]}